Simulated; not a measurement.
{"formula": "Mg8In2Ga", "space_group": "C2/m", "property": "orbital make-up of the electronic states", "method": {"name": "r²SCAN, with Löwdin's projections of the states", "program": "our DFT code", "known_error": "In our tests on 61 crystals, our DFT code and VASP agreed within 0.05 eV on a centre and 1 point on a share nine times in ten, but another choice of orbitals often changes a share by 10 to 60% of itself, and typically moves a centre by 0.1 eV, or by 0.3 for an early metal's d and 0.7 for a metal's p."}, "notes": ["Our DFT code projects the states on free atoms' orbitals, made orthogonal by Löwdin's method, and our own script averages over energy, so counts and shares are approximate.", "A shell's centre is the mean energy of the middle 80% of its filled states, over all its element's atoms, and its marks are the means around their 10% and 90% points. Its count includes its share of the bonds, so a formally empty shell has one too.", "Energies are from the Fermi level, and states are counted down to −17 eV. A shell may have gaps between its marks, so its centre is a mean and needn't be a level. Weight in a distant band can pull a mark far out, and the centre too.", "Densities of states are of both spins, and are converged to about 5%, except beside narrow peaks and in dips. Those at the Fermi level are averaged over about 0.1 eV, so beside a steep edge they take in its tail.", "These states are calculated without spin–orbit coupling, which would split In 5p."], "caution": "Some of these results are doubtful; see the notes after them.", "structure": {"cell": {"a": 15.885, "b": 4.458, "c": 7.021, "beta": 105.87}, "sites": [["Mg", "4i", 0.0908, 0, 0.4471], ["Mg", "4i", 0.1774, 0, 0.9149], ["Mg", "4i", 0.3626, 0, 0.8151], ["Mg", "4i", 0.4571, 0, 0.2635], ["In", "4i", 0.2778, 0, 0.3536], ["Ga", "2a", 0, 0, 0]], "relaxed_in": "r²SCAN", "starting_structure": "a calculated one from the Alexandria database"}, "values": {"filled_shells": {"In 5s": {"electrons_per_atom": 1.6, "centre_eV": -5.55, "lower_mark_eV": -8.1, "upper_mark_eV": -1.6}, "In 5p": {"electrons_per_atom": 3.3, "centre_eV": -2.79, "lower_mark_eV": -5.8, "upper_mark_eV": -0.6}, "Ga 4s": {"electrons_per_atom": 1.7, "centre_eV": -6.1, "lower_mark_eV": -7.9, "upper_mark_eV": -2.1}, "Ga 4p": {"electrons_per_atom": 3.5, "centre_eV": -2.55, "lower_mark_eV": -4.9, "upper_mark_eV": -0.6}}, "states_at_the_fermi_level_per_eV_per_atom": 0.36, "mean_states_per_eV_per_atom_in_ranges_from_the_fermi_level": {"−1.5 to 0 eV": 0.37, "−0.3 to 0 eV": 0.37, "0 to 0.3 eV": 0.38, "0 to 1.5 eV": 0.39}, "shares_at_the_fermi_level_percent": {"In 5p": 24, "Ga 4p": 12, "In 5s": 4, "Ga 4s": 2, "the rest": 58}, "states_at_the_fermi_level_per_eV_per_atom_of_its_element": {"In 5s": 0.086, "In 5p": 0.47, "Ga 4s": 0.068, "Ga 4p": 0.48}}, "ground_state": {"method": "r²SCAN", "program": "our DFT code", "energy_above_hull_meV_per_atom": 49, "magnetic_order": "none"}, "notes_on_the_results": {"notes": ["Within 1.5 eV of the Fermi level the density of states, per eV and atom and averaged over about 0.1 eV, is highest (0.42) at +0.65 eV. Within 1.5 eV of the Fermi level it is lowest (0.35) at −0.65 eV.", "The rest of the states lies in shells that aren't named, such as most elements' outer s, or in no orbital, as between the atoms. At the Fermi level it is so large that the named shells are a poor description. Most metals' empty p shells aren't projected on, so their neighbours' counts and shares take in part of that weight."]}, "run_times": {"this_property": ["Our DFT code, r²SCAN single point with density of states (11 atoms, 384 k-points, 2,250-point k-mesh for the density of states): 45 s on 16 vCPUs (Intel Xeon)."]}}